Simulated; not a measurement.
{"formula": "ScIrIn", "space_group": "P-62m", "property": "Bader charges", "method": {"name": "r²SCAN, with Bader's analysis of the density", "program": "our DFT code", "known_error": "In our tests on over 100 crystals, our DFT code's and VASP's mean charges of an element differed by 0.01 e in the median, and by about 0.3 e at most, in perchlorates, where our DFT code's match a calculation with all the electrons."}, "notes": ["Sites are numbered by element in the order of the structure's list, and are given only where an element's atoms differ by 0.05 e or more.", "A Bader charge is not an oxidation state: in a salt it's usually smaller, and in an alloy it also counts how the atoms share the space.", "Our own script averages the atoms' charges, and gives any maximum of the density on a bond between two like atoms of a non-metal or metalloid to those atoms.", "Electrons between the atoms, as in an electride, count as an atom's unless the density has a maximum there.", "The values leave out spin–orbit coupling."], "structure": {"cell": {"a": 7.71, "c": 3.252}, "sites": [["Sc", "3f", 0.3903, 0, 0], ["Ir", "1a", 0, 0, 0], ["Ir", "2d", "1/3", "2/3", 0.5], ["In", "3g", 0.7181, 0, 0.5]], "relaxed_in": "r²SCAN", "starting_structure": "a calculated one from the Alexandria database"}, "values": {"mean_charges_e": {"Sc": 1.59, "Ir": -1.74, "In": 0.15}, "charges_of_unlike_sites_e": {"Ir1": -1.51, "Ir2": -1.85}, "mean_basin_volumes_Å3": {"Sc": 10.9, "Ir": 25.7, "In": 19.2}}, "ground_state": {"method": "r²SCAN", "program": "our DFT code", "energy_above_hull_meV_per_atom": 50, "magnetic_order": "none"}, "run_times": {"this_property": ["Our DFT code, r²SCAN single point with Bader charges (9 atoms, 735 k-points): 38 s on 4 vCPUs (AMD EPYC)."]}}